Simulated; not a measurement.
{"formula": "NaCdAsO4", "space_group": "Pnma", "property": "orbital make-up of the electronic states", "method": {"name": "r²SCAN, with Löwdin's projections of the states", "program": "our DFT code", "known_error": "In our tests on 61 crystals, our DFT code and VASP agreed within 0.05 eV on a centre and 1 point on a share nine times in ten, but another choice of orbitals often changes a share by 10 to 60% of itself, and typically moves a centre by 0.1 eV, or by 0.3 for an early metal's d and 0.7 for a metal's p."}, "notes": ["Our DFT code projects the states on free atoms' orbitals, made orthogonal by Löwdin's method, and our own script averages over energy, so counts and shares are approximate.", "A shell's centre is the mean energy of the middle 80% of its filled states, over all its element's atoms, and its marks are the means around their 10% and 90% points. Its count includes its share of the bonds, so a formally empty shell has one too.", "What a shell has below the lowest energy that is counted, as in the 2s bands of N, O and F, is left out, so its count can be short.", "In our tests against measurement (in arXiv:1505.05245 and arXiv:2007.11150), r²SCAN put the d states of Zn and Cd 1.6 to 3.2 eV too high.", "Energies are from the valence-band top, and states are counted down to −12 eV, or −17 for Cd 4d and As 4s. A shell may have gaps between its marks, so its centre is a mean and needn't be a level. Weight in a distant band can pull a mark far out, and the centre too.", "The shares of the highest filled and the lowest empty state are means over any states that are degenerate with them. Those within 0.3 eV can differ, since a flatter band nearby can outweigh that state.", "The remaining notes are on the crystal's structure and ground state.", "The gap in r²SCAN is typically 20 to 30% too narrow, by our tests."], "caution": "Some of these results are doubtful; see the notes after them.", "structure": {"cell": {"a": 11.174, "b": 6.562, "c": 5.226}, "sites": [["Na", "4a", 0, 0, 0], ["Cd", "4c", 0.2182, 0.25, 0.4889], ["As", "4c", 0.3996, 0.25, 0.9348], ["O", "4c", 0.0402, 0.25, 0.6858], ["O", "4c", 0.3964, 0.25, 0.2559], ["O", "8d", 0.1714, 0.5486, 0.2934]], "relaxed_in": "r²SCAN", "starting_structure": "a measured one from the Crystallography Open Database"}, "values": {"filled_shells": {"Cd 4d": {"electrons_per_atom": 9.9, "centre_eV": -5.87, "lower_mark_eV": -6.4, "upper_mark_eV": -4.0}, "As 4s": {"electrons_per_atom": 0.5, "centre_eV": -8.16, "lower_mark_eV": -8.3, "upper_mark_eV": -6.5}, "As 4p": {"electrons_per_atom": 1.2, "centre_eV": -4.29, "lower_mark_eV": -6.1, "upper_mark_eV": -2.6}, "O 2p": {"electrons_per_atom": 5.1, "centre_eV": -2.16, "lower_mark_eV": -5.6, "upper_mark_eV": -0.5}}, "shares_within_0.3_eV_of_the_valence_band_top_percent": {"O 2p": 90, "Cd 4d": 9, "the rest": 2}, "shares_within_0.3_eV_of_the_conduction_band_bottom_percent": {"O 2p": 11, "As 4s": 8, "the rest": 81}, "shares_of_the_highest_filled_state_percent": {"O 2p": 89, "Cd 4d": 9, "the rest": 1}, "shares_of_the_lowest_empty_state_percent": {"As 4s": 8, "O 2p": 8, "the rest": 84}}, "ground_state": {"method": "r²SCAN", "program": "our DFT code", "energy_above_hull_meV_per_atom": 0, "magnetic_order": "none"}, "notes_on_the_results": {"notes": ["The rest of the states lies in shells that aren't named, such as most elements' outer s, or in no orbital, as between the atoms. At the conduction-band bottom it is so large that the named shells are a poor description. Most metals' empty p shells aren't projected on, so their neighbours' counts and shares take in part of that weight."]}, "run_times": {"this_property": ["Our DFT code, r²SCAN single point with density of states (28 atoms, 60 k-points, 495-point k-mesh for the density of states): 37 s on 16 vCPUs (AMD EPYC)."]}}